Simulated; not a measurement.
{"formula": "Ti4Bi3", "space_group": "I-43d", "property": "magnetic ground state among collinear orders", "method": {"name": "r²SCAN", "program": "dft", "known_error": "On metals with no moment on V to Ni or in an f shell in our tests, it told rightly whether a magnet has a net moment or is an antiferromagnet in 4 of 7, gave moments to 7 of 18 that have no magnetic order, and made weak magnets' moments several times too large. Its competing phases and elements may have used any of our builds. Put on one zero, their energies agreed within 0.13 meV per atom in nine of ten, but about one magnetic run in fifty ended in another state."}, "notes": ["The moments are spins alone, and a site's is that within a sphere whose radius is about 0.4 of its atom's shortest bond.", "The values with spin–orbit coupling rest on a further run, with no atom moved and the spins started along c. All the others leave it out.", "r²SCAN can give a metal moments that are too large, or that the real one lacks, and can choose the wrong order."], "caution": "Some of these results are doubtful; see the notes after them.", "structure": {"cell": {"a": 8.504}, "sites": [["Ti", "16c", 0.0843, 0.0843, 0.0843], ["Bi", "12a", 0.375, 0, 0.25]], "relaxed_in": "r²SCAN", "starting_structure": "a calculated one from the Open Quantum Materials Database"}, "values": {"magnetic_order": "antiferromagnetic", "kind_of_order_is_decided_in_this_method": true, "net_moment_μB_per_formula_unit": 0.0, "site_moments_μB": {"Ti": [1.06, -1.06]}, "with_spin_orbit": {"sizes_of_spin_moments_μB": {"Ti": 1.07}}, "without_it_on_the_same_k_points": {"sizes_of_spin_moments_μB": {"Ti": 1.06}}, "list_of_orders": [{"order": "the ground state's order (spins opposed in none of the Ti–Ti pairs at 3.13 Å and all at 3.64 Å)", "energy_meV_per_magnetic_atom": -30}, {"order": "spins opposed in 2/3 of the Ti–Ti pairs at 3.13 Å and none at 3.64 Å (0.6 μB on Ti)", "energy_meV_per_magnetic_atom": -5.6}, {"order": "spins opposed in half of the Ti–Ti pairs at 3.13 Å and none at 3.64 Å (0.3 to 0.7 μB on Ti)", "energy_meV_per_magnetic_atom": -3.5}, {"order": "spins opposed in 2/3 of the Ti–Ti pairs at 3.13 Å and half at 3.64 Å (0.4 μB on Ti)", "energy_meV_per_magnetic_atom": -3.3}, {"order": "spins opposed in all of the Ti–Ti pairs at 3.13 Å and half at 3.64 Å (0.5 μB on Ti)", "energy_meV_per_magnetic_atom": -1.9}, {"order": "no moments", "energy_meV_per_magnetic_atom": 0}]}, "ground_state": {"method": "r²SCAN", "program": "dft", "energy_above_hull_meV_per_atom": 74}, "notes_on_the_results": {"notes": ["By their coarse meshes of k-points, the list's energies can be several meV off.", "Spins are parallel out to 3.16 Å, and opposed in all of the Ti–Ti pairs at 3.68 Å and in all at 4.20 Å.", "This is the lowest state found from 18 collinear starts. The list's distances and energies, per Ti, are from rougher runs with fewer k-points, on the structure relaxed from parallel spins. With the two compared states relaxed and with the full k-points, this state lies 45 meV per Ti below the state without moments. The list leaves out further states, from −2.2 up."]}}